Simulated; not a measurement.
{"formula": "Pt2Si", "space_group": "P-62m", "property": "Seebeck coefficient against doping and temperature", "of": {"carriers": "electrons"}, "method": {"name": "Boltzmann equation at a constant relaxation time, on HSE06's bands with spin–orbit coupling, as our own script fitted them to its levels and r²SCAN's", "program": "The DFT code and BoltzTraP2 26.3.1", "known_error": "In our tests on five undoped semimetals at 300 K, it had the wrong sign in two, and missed the measured coefficients by 8 to 79 μV/K, while it gave another, Fe₂VAl, a false gap of about 1 eV. In later tests with the DFT code on ScAs and WSi₂, whose bands overlap by over 1 eV, it had the right signs, and missed their small coefficients by up to 7 μV/K. Our only test on a doped crystal whose bands overlap by over 0.1 eV in r²SCAN was Cu₃SbSe₄, which is really a semiconductor, and there it missed measured coefficients by up to 370 μV/K."}, "notes": ["Each mass is that of one parabolic band with as many electrons and the same conductivity or Seebeck coefficient. Those are of the electrons alone, and count the undoped crystal's own among them.", "The values without an axis are for grains of all orientations side by side.", "While one sign of carrier conducts, the coefficient depends on how the relaxation time changes with energy, and not on its length. The second set of values has scattering in proportion to the density of states, which in doped crystals missed measurements by more, nearly always falling short, and sometimes had the wrong sign. Among undoped semimetals it had the measured sign in CoSi, NbP, NbAs, TaAs and ScAs, but on r²SCAN's bands not in Fe₂VAl.", "Doping only moves the Fermi level in the static crystal's bands, which is crude at 10²¹ per cm³. Phonon drag and polarons are left out, and whether the crystal can be so doped or so heated isn't calculated.", "The remaining notes are on the crystal's structure and ground state.", "A real form can lie above another if it is made at high pressure or temperature. DFT can also misrank two forms, as r²SCAN puts rutile above anatase, and hcp Co above bcc."], "caution": "Some of these results are doubtful; see the notes after them.", "structure": {"cell": {"a": 6.473, "c": 3.612}, "sites": [["Pt", "3f", 0.3814, 0, 0], ["Pt", "3g", 0.7238, 0, 0.5], ["Si", "1a", 0, 0, 0], ["Si", "2d", "1/3", "2/3", 0.5]], "relaxed_in": "r²SCAN", "starting_structure": "a calculated one from the Materials Project"}, "values": {"net_doping_per_cm3": [1e+18, 1e+19, 1e+20, 1e+21], "seebeck_coefficient_microvolt_per_K": {"300 K": [8, 8, 8, 9], "600 K": [15, 15, 15, 16], "900 K": [21, 21, 21, 20]}, "seebeck_coefficient_with_scattering_by_density_of_states_microvolt_per_K": {"300 K": [2, 2, 2, 4], "600 K": [1, 1, 1, -2], "900 K": [-4, -4, -4, -10]}, "seebeck_coefficient_by_axis_microvolt_per_K": {"a": {"300 K": [4, 4, 4, 3], "600 K": [8, 8, 7, 6], "900 K": [10, 10, 10, 6]}, "c": {"300 K": [12, 12, 12, 17], "600 K": [25, 25, 25, 31], "900 K": [35, 35, 36, 40]}}, "conductivity_over_relaxation_time_1e18_per_ohm_m_s": {"300 K": [290, 290, 290, 260], "600 K": [290, 290, 290, 260], "900 K": [290, 290, 290, 260]}, "conductivity_over_relaxation_time_by_axis_1e18_per_ohm_m_s": {"a": {"300 K": [240, 240, 240, 230], "600 K": [240, 240, 240, 230], "900 K": [250, 250, 240, 240]}, "c": {"300 K": [390, 390, 380, 320], "600 K": [380, 380, 380, 320], "900 K": [380, 380, 370, 320]}}, "undoped_seebeck_coefficient_microvolt_per_K": {"300 K": 8, "600 K": 15, "900 K": 21}, "undoped_seebeck_coefficient_with_scattering_by_density_of_states_microvolt_per_K": {"300 K": 2, "600 K": 1, "900 K": -4}, "undoped_seebeck_coefficient_by_axis_microvolt_per_K": {"a": {"300 K": 4, "600 K": 8, "900 K": 10}, "c": {"300 K": 12, "600 K": 25, "900 K": 35}}, "undoped_conductivity_over_relaxation_time_1e18_per_ohm_m_s": {"300 K": 290, "600 K": 290, "900 K": 290}, "undoped_conductivity_over_relaxation_time_by_axis_1e18_per_ohm_m_s": {"a": {"300 K": 240, "600 K": 240, "900 K": 250}, "c": {"300 K": 390, "600 K": 380, "900 K": 380}}, "undoped_carriers_of_each_sign_per_cm3": {"300 K": 1.7e+21, "600 K": 1.7e+21, "900 K": 1.8e+21}, "fermi_level_above_the_conduction_band_bottom_eV": {"300 K": [1.33, 1.33, 1.33, 1.42], "600 K": [1.33, 1.33, 1.34, 1.43], "900 K": [1.33, 1.33, 1.34, 1.43]}, "conductivity_mass_in_electron_masses": {"300 K": [0.37, 0.37, 0.37, 0.39], "600 K": [0.37, 0.37, 0.37, 0.39], "900 K": [0.38, 0.38, 0.38, 0.4]}, "seebeck_mass_in_electron_masses": {"300 K": [0.47, 0.47, 0.47, 0.51], "600 K": [0.49, 0.49, 0.49, 0.52], "900 K": [0.51, 0.51, 0.51, 0.54]}, "overlap_of_these_bands_eV": 1.78}, "ground_state": {"method": "r²SCAN", "program": "dft", "energy_above_hull_meV_per_atom": 122, "magnetic_order": "none"}, "notes_on_the_results": {"notes": ["The bands are r²SCAN's, corrected by a fit to HSE06's own levels at 63 k-points. Near the edges the fit misses a point that is left out of it by about 17 meV, on average.", "The bands have an overlap of 1.78 eV, against an overlap of 1.49 eV in r²SCAN with spin–orbit coupling. A narrow gap or an overlap can change much with the method, and these results with it.", "Within 0.3 eV of their bottom, the conduction bands have minima at Γ (one valley).", "BoltzTraP2 interpolated the bands from 716 k-points that symmetry leaves distinct, and misses further points in and around the overlap by about 8 meV.", "If the real crystal has a gap, even HSE06 may leave it too narrow or closed, since the structure was relaxed without one, which can move the bonds that set it.", "The undoped crystal's own electrons and holes change the coefficient by 10 μV/K or more up to 10²¹ per cm³ at 300 K, up to 10²¹ at 600 K and up to 10²¹ at 900 K, and the second set's often at heavier doping and lower temperature too. Those values, of which some even have their sign reversed, hang on the overlap, and on giving electrons and holes the same relaxation time.", "The undoped values hang on the overlap, and the coefficient above all on the assumption that electrons and holes have the same relaxation time. At 900 K the two sets disagree even in its sign, so the bands alone don't settle it.", "No doping that was calculated gives the coefficient the carriers' own sign, so they have no power factor.", "The remaining notes are on the crystal's structure and ground state.", "The crystal lies 122 meV per atom above another structure of this formula, a measured one (COD 1539010) in space group I4/mmm."]}, "run_times": {"this_property": ["r²SCAN+SOC single point with band energies, 12 runs (9 atoms, 588 k-points): from 15 s (bands at 9 k-points) to 39 s (bands at 97 k-points) on 16 vCPUs (AMD EPYC), summing to 5.8 min.", "Gaussian-process model of a hybrid's correction to the bands, 5 runs: 1 to 2 s each on 4 vCPUs (AMD EPYC), summing to 9 s.", "HSE06+SOC single point with band energies, 4 runs (9 atoms, 45 k-points, light settings): from 3.6 min (bands at 12 k-points) to 6.2 min (bands at 18 k-points) on 16 vCPUs (AMD EPYC), summing to 20 min.", "BoltzTraP2, band interpolation and Boltzmann transport (9 atoms, 24 bands, 716 irreducible k-points): 38 s on 4 vCPUs (AMD EPYC).", "BoltzTraP2, band interpolation and search for valleys (9 atoms, 24 bands, 716 irreducible k-points): 28 s on 4 vCPUs (AMD EPYC).", "Together these used 6.9 vCPU-hours."]}}